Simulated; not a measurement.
{"step": "Ta(NH3)F* → TaF* + NH3*", "face": "ε-TaN(10-11)", "about": "Part of a network of reactions for the thermal atomic layer deposition of TaN on itself. The slab was cut from the crystal at rev-vdW-DF2's lattice (a = 5.210, c = 2.913 Å), and is 9.2 Å thick, with its lowest 58% of atoms held and N outermost. In rev-vdW-DF2 it had the lowest surface energy of 12 endings with the film's own formula, of 4 low-index faces that aren't polar, each in its smallest cell. In rev-vdW-DF2's tests of this slab with Cl, CO and an adatom, a finer k-mesh than the energies' moved an energy of adsorption by up to 0.02 eV (0.7%), a wider cell (where the site was the same) by 0.006 eV (0.3%), and more held layers by 0.03 eV (1.1%), where the percentages are of those energies' mean size. Vibrations are taken on a rigid slab, so by the reduced mass the stretch of a bond to one of its N, other than H's, can be a quarter or more too low. The film is taken to be this form of the crystal, though it may grow in another, or be amorphous.", "method": "Plane-wave PAW DFT in our DFT code. rev-vdW-DF2 made the structures and vibrations, from starts that learned potentials proposed, and r²SCAN+rVV10, optB88-vdW and RPBE are single points on those structures. optB88-vdW is close kin to rev-vdW-DF2, so their agreement shows little, and RPBE has no dispersion, so it binds large fragments too weakly. A star marks what is adsorbed. Each fragment is alone in its cell on a clean face, where a film that grows is crowded and rough. Energies are electronic, with no zero-point energy unless they say so. The slab is Ta48N48, with its lowest 56 atoms held, in a cell of 1.12 nm² by 25 Å, with a dipole correction. Its k-mesh is 2×2 shifted for structures and 3×3 shifted for energies, which are extrapolated from a Gaussian smearing of 0.2 eV. Each energy had a search for lower electronic states. rev-vdW-DF2's also tested for a magnet, and the other methods have spin only where it found one. Wavenumbers are with the slab held still, so by the reduced mass the stretch of a bond to one of its atoms is too low, by up to about half where that atom is much the lighter. Reactants and products are each at their lowest found, and apart, from runs that aren't among those timed here. Atoms count as bonded within 1.22 times the sum of their covalent radii plus 0.1 Å, and hollows of different stacking aren't told apart.", "search": "The learned potential PET-MAD began 18 scans and 40 guesses with the bonds half made, and refined the lowest, which it also tried at 24 other places. Another learned potential climbed from 32 copies of the lowest tops. DFT tried 2 of the lowest paths, and a lower one may exist. Moves between sites and conformers are taken to be faster than the step. One calculator jumped between all these structures, which is the likely cause of any warning on its trajectory's energy.", "known_errors": ["Against 15 barriers of small molecules on Ru, Rh, Ir and NiAl, derived from measurements (three are those of functionals that match molecular beams, one of them RPBE), the mean absolute error was 0.41 eV (46% of the mean size) in rev-vdW-DF2, 0.50 (55%) in r²SCAN+rVV10, 0.35 (39%) in optB88-vdW and 0.16 (18%) in RPBE. On average rev-vdW-DF2 put the 7 from the gas 0.56 eV (77%) too low, the 5 splittings on the surface 0.29 eV (31%) too low and the 3 recombinations 0.28 eV (22%) too high. In rev-vdW-DF2, 29 differences between them of over 0.2 eV (0.87 on average) were 58% off, and 86% had the right sign. So rev-vdW-DF2 missed our pass mark (0.2 eV and 25%, with differences under 50% off and 85% right in sign). RPBE met it. Trends between faces are barely tested. No measured case had a halogen, a precursor or a large ligand, or was on Mo or a silicide.", "In all 26 whole reactions that were checked against tabulated enthalpies (of metal halides, carbonyls and RuO₄), all four methods put the way from the gaseous precursor to the film too far uphill, by a mean 1.6 to 1.9 eV a molecule (47% to 57% of the mean size). Their spread doesn't show this error, and how it's shared among the steps is unknown.", "A random 162 steps were searched again on PET-MAD alone, about three times as hard and from another seed. In rev-vdW-DF2 its top was over 0.1 eV lower (about 14% of a typical barrier) in 24, and that much higher in 11. Only 10 of the lower ones were converged saddles that lead to the products, and those were at most 0.5 eV lower.", "As a test of the program alone, VASP made r²SCAN+rVV10 single points on the same structures for 1099 steps of smaller fragments without spin. Its barriers differed from our DFT code's by a mean 0.004 eV (0.6% of their mean size), and by at most 0.03."], "outcome": "The top is a saddle that was converged on DFT's forces, with a negative curvature along its mode. DFT relaxations from its two sides gave the structures before and after it. Those could stop at 0.05 eV/Å, so either may be a shelf and no true minimum. The saddle's mode hardly changes the reacting Ta–N distance, so it's mainly another motion, such as a turn, a slide or an approach to the slab.", "top_above_the_reactants_eV": {"rev-vdW-DF2": 0.31, "r²SCAN+rVV10": 0.35, "optB88-vdW": 0.35, "RPBE": 0.42, "range": "0.11 eV, 31% of their mean size (0.04 eV without RPBE)"}, "reaction_energy_eV": {"rev-vdW-DF2": -0.39, "r²SCAN+rVV10": -0.37, "optB88-vdW": -0.39, "RPBE": -0.38, "range": "0.02 eV, 5% of their mean size (0.02 eV without RPBE)", "signs": "agree"}, "rates": {"about": "By transition-state theory, at kT/h over the highest in free energy of the top and the two sides, with no tunnelling, diffusion or count of equivalent paths. Where two fragments meet, a constant is per site, and is to be multiplied by both coverages. The adsorbate's atoms vibrate harmonically on a rigid slab, with imaginary modes and those under 50 cm⁻¹ raised to that, which understates the entropy of what is loosely bound.", "°C": [200, 300, 400], "forward": {"rev-vdW-DF2_zero_point_change_to_the_top_eV": -0.02, "rev-vdW-DF2_prefactor_over_the_top_at_300_°C_per_s": "3.8e+12", "log10_rate_constant_per_s": {"rev-vdW-DF2": [9.4, 10.0, 10.4], "r²SCAN+rVV10": [9.1, 9.7, 10.1], "optB88-vdW": [9.0, 9.7, 10.1], "RPBE": [8.3, 9.1, 9.6], "range": [1.1, 0.9, 0.8], "range_without_RPBE": [0.4, 0.3, 0.3]}}, "backward": {"rev-vdW-DF2_zero_point_change_to_the_top_eV": -0.02, "rev-vdW-DF2_prefactor_over_the_top_at_300_°C_per_s": "1.7e+12", "log10_rate_constant_per_s": {"rev-vdW-DF2": [4.9, 6.2, 7.1], "r²SCAN+rVV10": [4.8, 6.1, 7.0], "optB88-vdW": [4.6, 6.0, 6.9], "RPBE": [4.0, 5.4, 6.4], "range": [0.9, 0.8, 0.7], "range_without_RPBE": [0.3, 0.2, 0.2]}}}, "in_rev-vdW-DF2": {"apart": {"Ta(NH3)F*": "Ta to 2 N and 4 Ta", "TaF*": "Ta to 2 N and 4 Ta", "NH3*": "N to 1 Ta"}, "along_the_path": {"before": {"eV_against_the_top_on_the_structures_mesh": -0.01, "parting_Ta1–N3_Å": 2.55, "bonded": "Ta to 2 N and 4 Ta; N to 1 Ta"}, "top": {"eV_against_the_top_on_the_structures_mesh": 0.0, "parting_Ta1–N3_Å": 2.67, "bonded": "Ta to 2 N and 4 Ta; N to 1 Ta"}, "after": {"eV_against_the_top_on_the_structures_mesh": -0.08, "parting_Ta1–N3_Å": 3.24, "bonded": "Ta to 2 N and 4 Ta; N to 1 Ta"}}, "at_the_top": {"bonds_to_the_slab_Å": {"Ta1–N(s)": [1.94, 2.06], "Ta1–Ta(s)": [2.79, 2.96, 3.05, 3.44], "N3–Ta(s)": [2.46]}, "own_bonds_Å": {"Ta1–F2": 1.93, "Ta1–N3": 2.67, "N3–H4": 1.03, "N3–H5": 1.03, "N3–H6": 1.04}, "bader_charge_e": 0.86, "bader_charges_e": {"Ta1": 1.52, "F2": -0.72, "N3": -1.17, "H4": 0.41, "H5": 0.39, "H6": 0.44}, "work_function_eV": {"clean": 4.28, "with_it": 3.91}, "d_band_centre_of_the_bonded_atoms_when_clean_eV": 0.95, "largest_move_of_a_slab_atom_Å": 0.18, "wavenumbers_cm-1": "94i 56 80 104 134 172 180 236 267 576 602 637 1220 1529 1582 3168 3352 3414", "structure_Å": "Ta1 0.00 0.00 0.99; F2 -0.14 0.27 2.89; N3 2.40 0.73 1.90; H4 1.77 1.27 2.50; H5 2.71 -0.08 2.45; H6 3.23 1.32 1.70; Ta(s) -1.61 0.27 -1.27; Ta(s) 0.36 2.88 -0.87; Ta(s) 0.42 -2.40 -0.85; N(s) 0.48 0.84 -0.83; Ta(s) 2.56 0.17 -0.49; N(s) -1.15 -1.33 0.17"}}, "run_times": ["a search for a fragment's poses with the learned potential PET-MAD (102 atoms): 543 s on 16 vCPUs (AMD EPYC).", "a search for a step's saddles with the learned potential PET-MAD (102 atoms): 1,789 s on 16 vCPUs (Intel Xeon).", "rev-vdW-DF2 search for a saddle and its ends in our DFT code, with the learned potential PET-MAD choosing the steps, 2 runs (102 atoms): 955 to 5,471 s each on 16 vCPUs (AMD EPYC, Intel Xeon).", "rev-vdW-DF2 relaxation of a slab in our DFT code (96 atoms): 72 s on 16 vCPUs (AMD EPYC).", "rev-vdW-DF2 single point on a slab in our DFT code, with a search for lower electronic states, 3 runs (96 to 102 atoms): 51 to 1,028 s each on 16 vCPUs (Intel Xeon).", "r²SCAN+rVV10 single point on a slab in our DFT code, with a search for lower electronic states, 2 runs (96 to 102 atoms): 514 to 830 s each on 16 vCPUs (Intel Xeon).", "optB88-vdW single point on a slab in our DFT code, with a search for lower electronic states, 2 runs (96 to 102 atoms): 78 to 80 s each on 16 vCPUs (AMD EPYC).", "RPBE single point on a slab in our DFT code, with a search for lower electronic states, 2 runs (96 to 102 atoms): 153 to 156 s each on 16 vCPUs (Intel Xeon).", "searches for saddles and their ends with a learned potential, and not DFT (102 atoms): 33 s on one shared H100.", "rev-vdW-DF2 force constants of an adsorbate by finite differences in our DFT code (102 atoms): 1,831 s on 16 vCPUs (Intel Xeon)."]}